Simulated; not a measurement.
{"formula": "Ti3Pd2In3", "space_group": "P-62m", "property": "orbital make-up of the electronic states", "method": {"name": "r²SCAN, with Löwdin's projections of the states", "program": "our DFT code", "known_error": "In our tests on 61 crystals, our DFT code and VASP agreed within 0.05 eV on a centre and 1 point on a share nine times in ten, but another choice of orbitals often changes a share by 10 to 60% of itself, and typically moves a centre by 0.1 eV, or by 0.3 for an early metal's d and 0.7 for a metal's p."}, "notes": ["Our DFT code projects the states on free atoms' orbitals, made orthogonal by Löwdin's method, and our own script averages over energy, so counts and shares are approximate.", "A shell's centre is the mean energy of the middle 80% of its filled states, over all its element's atoms, and its marks are the means around their 10% and 90% points. Its count includes its share of the bonds, so a formally empty shell has one too.", "Energies are from the Fermi level, and states are counted down to −12 eV, or −17 for Ti 3d, In 5s and In 5p. A shell may have gaps between its marks, so its centre is a mean and needn't be a level. Weight in a distant band can pull a mark far out, and the centre too.", "Densities of states are of both spins, and are converged to about 5%, except beside narrow peaks and in dips. Those at the Fermi level are averaged over about 0.1 eV, so beside a steep edge they take in its tail.", "The rest of the states lies in shells that aren't named, such as most elements' outer s, or in no orbital, as between the atoms. Most metals' empty p shells aren't projected on, so their neighbours' counts and shares take in part of that weight.", "These states are calculated without spin–orbit coupling, which would split In 5p.", "The remaining notes are on the crystal's structure and ground state.", "r²SCAN can give a metal moments that are too large, or that the real one lacks, and can choose the wrong order."], "caution": "The crystal's structure or ground state is in some doubt; see the notes after the results.", "structure": {"cell": {"a": 7.403, "c": 3.055}, "sites": [["Ti", "3f", 0.4061, 0, 0], ["Pd", "2d", "1/3", "2/3", 0.5], ["In", "3g", 0.7603, 0, 0.5]], "relaxed_in": "r²SCAN", "starting_structure": "a calculated one, made by putting other elements into a structure from the Materials Project or the Crystallography Open Database and relaxing it with the learned potential PET-OMat"}, "values": {"filled_shells": {"Ti 3d": {"electrons_per_atom": 2.8, "centre_eV": -1.7, "lower_mark_eV": -4.6, "upper_mark_eV": -0.3}, "Pd 4d": {"electrons_per_atom": 9.2, "centre_eV": -3.85, "lower_mark_eV": -4.8, "upper_mark_eV": -2.5}, "In 5s": {"electrons_per_atom": 1.1, "centre_eV": -6.01, "lower_mark_eV": -8.7, "upper_mark_eV": -2.1}, "In 5p": {"electrons_per_atom": 2.4, "centre_eV": -3.06, "lower_mark_eV": -6.9, "upper_mark_eV": -0.7}}, "states_at_the_fermi_level_per_eV_per_atom": 0.44, "mean_states_per_eV_per_atom_in_ranges_from_the_fermi_level": {"−1.5 to 0 eV": 0.71, "−0.3 to 0 eV": 0.66, "0 to 0.3 eV": 0.37, "0 to 1.5 eV": 1.02}, "shares_at_the_fermi_level_percent": {"Ti 3d": 66, "In 5p": 11, "Pd 4d": 11, "In 5s": 3, "the rest": 9}, "states_at_the_fermi_level_per_eV_per_atom_of_its_element": {"Ti 3d": 0.76, "Pd 4d": 0.2, "In 5s": 0.029, "In 5p": 0.13}}, "ground_state": {"method": "r²SCAN", "program": "our DFT code", "energy_above_hull_meV_per_atom": 0, "magnetic_order": "ferrimagnetic", "kind_of_order_is_decided_in_this_method": false}, "notes_on_the_results": {"notes": ["Within 1.5 eV of the Fermi level the density of states, per eV and atom and averaged over about 0.1 eV, is highest (1.59) at +1.40 eV. Within 1.5 eV of the Fermi level it is lowest (0.35) at +0.15 eV.", "The remaining notes are on the crystal's structure and ground state.", "The magnetic order is undecided, since most of the net moment is that of Ti spins, alone or in chains or layers, on which the other spins' couplings largely cancel, and no order was obtained that differs only in that these alternate."]}, "run_times": {"this_property": ["Our DFT code, r²SCAN single point with density of states (8 atoms, 432 k-points, 2,100-point k-mesh for the density of states, spin-polarised): 75 s on 16 vCPUs (AMD EPYC)."]}}